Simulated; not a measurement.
{"formula": "RbTlUCl6", "space_group": "P-31c", "property": "effective masses", "method": {"name": "r²SCAN+U without spin–orbit coupling or phonons, as the bare bands' conductivity masses, averaged over each edge's carriers at 300 K", "program": "The DFT code and BoltzTraP2 26.3.1"}, "notes": ["A carrier's mass is the harmonic mean over directions.", "The distance to the next band is the least at one k-point, among the states within 0.1 eV of the edge.", "A density-of-states mass is that of one band with both spins which would hold as many carriers.", "The moments are held in their order, which a real crystal may have lost at 300 K. Another order, even of nearly the same energy, can halve or double a heavy mass.", "Values are capped at 50 mₑ. A heavier mass is only rough, and the interpolation's noise can make it far too light.", "These masses can depend strongly on the U, and with the same U two codes differed by a quarter in one of our tests. Real carriers in such a crystal may hop as small polarons, which are left out.", "In reality an actinide's 5f bands are much changed by spin–orbit coupling and by correlation, which are left out, so the figures for any edge that is made of them are only a rough guide.", "Coordinates of k are in the reciprocal axes of the conventional cell.", "The remaining notes are on the crystal's structure and ground state.", "The ground state's moments on uranium are the spins alone, without the orbital moments that spin–orbit coupling brings. The real moments on uranium, and their order, may be quite different, or they may vanish.", "In our tests on UO₂, CeO₂ and CeF₃, the gap in r²SCAN+U was about 1 to 3 eV too narrow (against the measured gaps in Chen and Kaltsoyannis, J. Phys. Chem. C 126, 11426, 2022; Lukens et al., Chemical Science, 2023; and Itoh et al., Journal of Luminescence, 2009).", "With spin–orbit coupling a gap in r²SCAN+U is usually too narrow, so it needn't be nearer the real one than the gap without.", "r²SCAN+U can choose the wrong magnetic order, or give one to a crystal that really has none."], "caution": "Some of these results are doubtful; see the notes after them.", "values": {"electron_mass_mₑ": "over 50", "electron_masses_by_direction_mₑ": {"in the ab plane": "over 50", "along c": "over 50"}, "electron_density_of_states_mass_mₑ": 22, "effective_density_of_conduction_states_at_300_K_per_cm3": 2.6e+21, "conduction_bottom_at": "near k = (0.33, 0.33, 0.03)", "distance_to_the_next_conduction_band_of_its_spin_eV": 0.0, "distance_to_the_conduction_bottom_of_the_other_spin_eV": 0.89, "hole_mass_mₑ": 16, "hole_masses_by_direction_mₑ": {"in the ab plane": 11, "along c": "over 50"}, "hole_density_of_states_mass_mₑ": 6.1, "effective_density_of_valence_states_at_300_K_per_cm3": 3.8e+20, "valence_top_at": "Γ", "distance_to_the_next_valence_band_of_its_spin_eV": 0.0, "distance_to_the_valence_top_of_the_other_spin_eV": 1.16}, "structure": {"cell": {"a": 7.814, "c": 12.682}, "sites": [["Rb", "2b", 0, 0, 0], ["Tl", "2c", "1/3", "2/3", 0.25], ["U", "2d", "2/3", "1/3", 0.25], ["Cl", "12i", 0.054, 0.3928, 0.6304]], "relaxed_in": "r²SCAN+U (U = 1 eV on uranium)", "starting_structure": "a calculated one from the Alexandria database"}, "ground_state": {"method": "r²SCAN+U", "program": "dft", "energy_above_hull_meV_per_atom": 19, "magnetic_order": "ferromagnetic", "kind_of_order_is_decided_in_this_method": false}, "notes_on_the_results": {"notes": ["Electrons, whose edge lies at a point near k = (0.33, 0.33, 0.03): 320 mₑ in the ab plane and 140 along c, with a harmonic mean of 220. Their density-of-states mass, that of one band with both spins which would hold as many carriers as all their valleys do, is 21.9 mₑ. At the edge's own wavevector, the next band of its spin lies 0.02 eV higher. Among the states within 0.1 eV of the edge, that vertical distance falls to zero. The other spin's edge lies about 0.89 eV higher.", "Holes, whose edge lies at Γ: 11.3 mₑ in the ab plane and 140 along c, with a harmonic mean of 16.3. Their density-of-states mass, that of one band with both spins which would hold as many carriers as all their valleys do, is 6.13 mₑ. At the edge's own wavevector, the next band of its spin lies 0.03 eV lower. Among the states within 0.1 eV of the edge, that vertical distance falls to zero. The other spin's edge lies about 1.16 eV lower.", "The gap of these bands, 1.86 eV, is well under HSE06's, 3.23, so their edges may be other states than the real ones, or have other shapes.", "The interpolation failed our checks on a uniform k-mesh of 81 points, so these masses are from one of 648, with any finer points near the band edges.", "The remaining notes are on the crystal's structure and ground state.", "The magnetic order is undecided, since the lowest states are too close to rank with confidence. The spins lie 7.8 Å or more apart and hardly couple, so they would be paramagnetic at all but the lowest temperatures."], "on_the_method": {"known_error": "We have no test on magnets or on bands as narrow as its electrons' and holes', whose masses depend strongly on the functional and the U, and whose real carriers often hop as small polarons."}}, "run_times": {"this_property": ["r²SCAN+U single point with band energies, 15 runs (18 atoms, 75 k-points, spin-polarised): from 16 s (bands at 1 k-point) to 4.4 min (bands at 320 k-points) on 16 vCPUs, summing to 27 min.", "BoltzTraP2, band interpolation and Boltzmann transport, 3 runs (18 atoms, 8 bands): from 3 s (24 irreducible k-points) to 4 s (183 irreducible k-points) on 4 vCPUs, summing to 10 s.", "Together these used 7.2 vCPU-hours."]}}